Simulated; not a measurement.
{"formula": "RuSe2", "space_group": "Pa-3", "property": "relaxed structure and ground state", "method": {"name": "OFR2", "program": "VASP 6.6.1", "in_general": "The crystal is relaxed with density functional theory in VASP, a plane-wave PAW code, using OFR2, a meta-GGA functional that takes the density's Laplacian in place of the orbitals' kinetic energy, with spin. DFT starts from a learned potential's guess (PET-MAD or PET-OMat) where that lies near the starting structure, and from the starting structure too where the guess goes far. A few collinear magnetic orders are tried wherever a moment survives, and the relaxation keeps the starting symmetry unless such an order lowers it. All this is at 0 K, for perfectly ordered crystals, without zero-point energy, spin–orbit coupling, a Hubbard U or long-range dispersion forces. VASP gives the energies, forces and stresses, and our own optimiser moves the atoms and the cell, with the stress corrected for the finite cutoff. In our tests 14 of 17 magnets with up to four atoms gave a result, for 4 to 38 core-hours each, and most larger ones hadn't after three hours on 16 CPUs. Its stress missed its energy's slope by enough to move the volumes of elemental H, Mn and Fe by 4 to 5%, and its forces on Zr were noisy by up to 0.08 eV/Å. Two elements that it doesn't take here converged in it to energies that seem too low by over 0.1 eV per atom, and a compound could do the same.", "caveats": ["In our tests this functional took one or more elements, which it isn't run on, to energies that seem too low by over 0.1 eV per atom. A compound could do the same."]}, "structure": {"cell": {"a": 5.938}, "sites": [["Ru", "4a", 0, 0, 0], ["Se", "8c", 0.3792, 0.3792, 0.3792]], "relaxed_in": "OFR2", "starting_structure": "a measured one from the Crystallography Open Database", "before_relaxation": {"space_group": "Pa-3", "cell": {"a": 5.934}, "sites": [["Ru", "4a", 0, 0, 0], ["Se", "8c", 0.3807, 0.3807, 0.3807]]}}, "values": {"volume_Å3_per_atom": 17.45, "density_g_per_cm3": 8.22, "formation_energy_eV_per_atom": -0.508, "band_gap_eV": 0.27, "least_direct_gap_eV": 0.61, "magnetic_order": "none"}, "measured": ["Measured at an unlisted temperature: a = 5.934 Å (Lutz et al., Acta Crystallographica C, 1990; COD 9014395). The relaxed volume is 0.2% larger. In the measured cell, the relaxed fractional coordinates put every atom within 0.02 Å of its measured place."], "notes_on_the_results": {"notes": ["Relaxed RuSe₂: space group Pa-3, 12 atoms in the primitive cell, 17.45 Å³ per atom, 8.22 g/cm³", "Neighbours: Ru has 6 Se at 2.47 Å [RuSe₆ octahedron, angles 85 to 95°]. Se has 3 Ru at 2.47 Å and 1 Se at 2.48 Å.", "Formation energy: −0.508 eV per atom, from hcp Ru (space group P6_3/mmc) and trigonal Se (space group P3_121).", "Magnetism: no moments survive from a start with parallel spins.", "Band gap (OFR2): 0.27 eV, indirect, from a point near k = (0.41, 0, 0) to Γ. The least direct gap is 0.61 eV, at Γ. Here k is in the reciprocal axes of the conventional cell."]}, "run_times": {"this_calculation": ["VASP, OFR2 single point, 3 runs (12 atoms): from 69 s (3×3×3 k-mesh, spin-polarised, light settings) to 1.8 min (128 k-points) on 4 vCPUs (Intel Xeon), summing to 4.4 min.", "The learned potential PET-OMat, finite-difference Hessian to precondition DFT's relaxation (12 atoms): 8 s on 4 vCPUs (Intel Xeon).", "VASP, OFR2 relaxation (12 atoms, 54 k-points, 3 steps): 2.0 min on 16 vCPUs (AMD EPYC).", "VASP, OFR2 single point with band energies (12 atoms, 108 k-points, bands at 81 k-points): 3.5 min on 16 vCPUs (AMD EPYC).", "Together these used 1.8 vCPU-hours."]}}